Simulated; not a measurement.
{"formula": "ZnCoP2O7", "space_group": "P-1", "property": "magnetic ordering temperature, exchange couplings and magnons", "method": {"name": "r²SCAN+U (U = 2.3 eV on Co) fit to collinear orders' energies, with a classical Monte Carlo", "program": "The DFT code and UppASD 6.0.2", "known_error": "On oxides and fluorides with a U it was mostly too low, and came within a quarter of the measured ordering temperature for 7 of 9 in our first test but only 1 of 11 in a second, where it gave 0.1 to 2 times the measured one, and it was far too high for a ferromagnetic iodide."}, "notes": ["The couplings are from the energies of collinear orders, with the relaxed crystal held. 16 runs were made, in cells of up to 44 atoms. The k-meshes have 24 to 48 points.", "The magnons are from linear spin-wave theory without anisotropy.", "The Curie–Weiss temperature is much rougher than an ordering temperature, and can have the wrong sign where couplings compete.", "A coupling's neighbours are the number of such pairs that an atom of its first site has, on average.", "With the same couplings, quantum spins S would have mean-field and Curie–Weiss temperatures (S + 1)/S times as large as these classical ones.", "With a U the couplings and magnons may still be too strong. Classical spins order too low, which can hide that in the temperature.", "The remaining notes are on the crystal's structure and ground state.", "In our tests on oxides, the gap in r²SCAN with a U missed measured ones by 0.5 eV on average, and was about as often too wide as too narrow.", "r²SCAN+U can choose the wrong magnetic order, or give one to a crystal that really has none."], "caution": "The crystal's structure or ground state is in some doubt; see the notes after the results.", "structure": {"cell": {"a": 6.155, "b": 6.373, "c": 6.713, "alpha": 67.73, "beta": 78.72, "gamma": 81.14}, "sites": [["Zn", "2i", 0.0589, 0.2218, 0.2842], ["Co", "2i", 0.3471, 0.4009, 0.7302], ["P", "2i", 0.1485, 0.709, 0.2688], ["P", "2i", 0.41, 0.8584, 0.8263], ["O", "2i", -0.0085, 0.5783, 0.2172], ["O", "2i", 0.0298, 0.8687, 0.3853], ["O", "2i", 0.2751, 0.7176, 0.762], ["O", "2i", 0.2596, 0.8805, 0.046], ["O", "2i", 0.3263, 0.5426, 0.386], ["O", "2i", 0.366, 0.2669, 0.1043], ["O", "2i", 0.4241, 0.1006, 0.678]], "relaxed_in": "r²SCAN+U (U = 2.3 eV on Co)", "starting_structure": "a calculated one from the Materials Project"}, "values": {"neel_temperature_K": 7.2, "mean_field_temperature_K": 11, "curie_weiss_temperature_K": -4.3, "model_keeps_the_order": true, "magnon_bandwidth_meV": 2.6, "fastest_magnon_speed_km_per_s": 0.91, "slowest_magnon_speed_km_per_s": 0.37, "mean_spins_with_what_they_induce_μB": {"Co": 3.0}, "chief_couplings": [{"pair": "Co–Co", "distance_Å": 3.19, "neighbours": 1, "spins": "parallel", "J_meV": 0.9}, {"pair": "Co–Co", "distance_Å": 5.01, "neighbours": 1, "spins": "parallel", "J_meV": 0.02}, {"pair": "Co–Co", "distance_Å": 5.33, "neighbours": 1, "spins": "opposed", "J_meV": -0.58}, {"pair": "Co–Co", "distance_Å": 5.47, "neighbours": 1, "spins": "opposed", "J_meV": -0.93}, {"pair": "Co–Co", "distance_Å": 6.15, "neighbours": 2, "spins": "opposed", "J_meV": 0.06}, {"pair": "Co–Co", "distance_Å": 6.37, "neighbours": 2, "spins": "opposed", "J_meV": -0.32}]}, "ground_state": {"method": "r²SCAN+U", "program": "dft", "energy_above_hull_meV_per_atom": 18, "magnetic_order": "antiferromagnetic"}, "notes_on_the_results": {"notes": ["They are fitted to E = −Σ J e·e over pairs of unit vectors, so a positive J favours parallel spins. There are 7 couplings, out to 6.4 Å, which take in those of longer bonds. Of the couplings, 1 is too small to tell from none, and taken as none. The fit misses the energies by 0.01 meV per spin, where those energies span 3.1 meV per spin.", "All of one atom's couplings add up to: Co +2.96 meV. In such a sum each counts as positive where it favours this order. In the model, parallel spins lie 2.0 meV per spin above this order, with the structure held.", "In the model this order is stable against every small turn, so no spiral, canting or other order lies lower.", "The remaining notes are on the crystal's structure and ground state.", "The crystal lies 18 meV per atom above another structure of this formula, one from the Materials Project in space group P2_1/c."]}, "run_times": {"this_property": ["r²SCAN+U single point, 16 runs (spin-polarised): from 12 s to 44 s (both of those: 44 atoms, 24 k-points) on 16 vCPUs, summing to 8.0 min.", "UppASD, classical Heisenberg Monte Carlo temperature scan with the model's ground state and spin waves (4 spins and 16 couplings per cell, supercells of some thousands of spins): 28 s on 16 vCPUs (AMD EPYC).", "Together these used 2.3 vCPU-hours."]}}